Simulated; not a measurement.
{"formula": "BaAgAuGeS4", "space_group": "C2", "property": "phonon spectrum", "method": {"name": "harmonic phonons by finite displacements in r²SCAN+rVV10", "program": "The DFT code for the forces and phonopy 4.13 for the dynamical matrices, with our own scripts for the force constants, their interpolation and the sums", "known_error": "In our tests of r²SCAN on insulators without moments, the highest optical frequency at Γ, without any longitudinal shift, was typically 1.3% from the measured one (91 crystals) and the entropy at 298 K 1.2% (62), with nine in ten within about 6 and 4%, but one soft polar mode was 30% too low. Those tests had phonopy's usual interpolation, and not this one, which hasn't been tested against measurement. It's least sure for the softest sound waves, which it can make too stiff or too soft, and so for the displacements, above all in layers, chains or molecules."}, "notes": ["The force constants are from frozen waves at 6 distinct wavevectors, on a superlattice that is at least 12 Å across.", "The LO–TO splitting is from Born charges and ε∞ found by perturbation theory with r²SCAN.", "The optical frequencies at Γ are without the shift of the longitudinal modes.", "The sums over the modes are given whether or not the crystal survives to each temperature, and leave out anharmonicity and thermal expansion.", "An instability between the calculated wavevectors could be missed, as could a weak one to a uniform strain.", "The Debye temperature is that of a Debye spectrum with the same mean frequency, and can lie far from the usual one, which rests on the sound waves.", "Wavevectors q are in the reciprocal axes of the conventional cell.", "The values leave out spin–orbit coupling.", "The remaining notes are on the crystal's structure and ground state.", "r²SCAN+rVV10 puts Cu's and Ag's filled d levels too high, so such a compound's gap is typically 0.6 to 1.1 eV too narrow, and can close."], "values": {"has_imaginary_modes": false, "highest_frequency_cm-1": 414, "optical_frequencies_at_gamma_cm-1": [43, 47, 50, 62, 73, 87, 97, 117, 142, 159, 173, 182, 211, 228, 266, 302, 312, 347, 364, 384, 396], "highest_longitudinal_frequency_at_gamma_cm-1": 414, "frequencies_at_zone_boundary_cm-1": {"q = (1, 0, 1/2)": [28, 40, 45, 46, 47, 71, 74, 80, 81, 101, 121, 135, 147, 171, 184, 216, 236, 261, 309, 309, 351, 367, 390, 399], "q = (0, 0, 1/2)": [32, 38, 43, 48, 48, 67, 70, 82, 84, 94, 117, 132, 158, 165, 186, 214, 242, 262, 306, 312, 350, 369, 390, 396], "q = (1/2, 1/2, 1/2)": [32, 41, 43, 50, 60, 68, 77, 80, 90, 96, 101, 133, 154, 168, 183, 220, 239, 261, 308, 311, 351, 369, 389, 399], "q = (1, 0, 0)": [33, 40, 43, 49, 64, 74, 77, 83, 88, 119, 124, 134, 154, 170, 186, 199, 228, 272, 309, 317, 351, 364, 395, 396], "q = (1/2, 1/2, 0)": [33, 35, 43, 45, 54, 63, 74, 87, 95, 100, 112, 139, 158, 171, 185, 208, 231, 268, 305, 315, 349, 366, 388, 401]}, "dispersion_cm-1": {"(ζ, 0, 0)": {"ζ = 0": [0, 0, 0, 43, 48, 54, 62, 81, 87, 106, 117, 142, 161, 177, 182, 211, 228, 270, 302, 320, 347, 368, 384, 407], "ζ = 1/4*": [19, 22, 31, 46, 51, 57, 63, 78, 87, 105, 117, 142, 160, 174, 184, 210, 228, 269, 303, 319, 348, 367, 385, 405], "ζ = 1/2*": [32, 37, 41, 46, 58, 66, 75, 76, 88, 105, 118, 140, 158, 170, 187, 205, 227, 268, 305, 317, 349, 366, 388, 401], "ζ = 3/4*": [34, 41, 42, 48, 62, 73, 75, 82, 89, 113, 121, 137, 156, 169, 188, 201, 227, 271, 308, 316, 351, 365, 392, 398], "ζ = 1": [33, 40, 43, 49, 64, 74, 77, 83, 88, 119, 124, 134, 154, 170, 186, 199, 228, 272, 309, 317, 351, 364, 395, 396]}, "(0, ζ, 0)": {"ζ = 0": [0, 0, 0, 43, 47, 50, 62, 73, 88, 97, 126, 142, 159, 173, 183, 218, 244, 266, 305, 312, 348, 364, 396, 398], "ζ = 1/4*": [15, 20, 29, 44, 48, 53, 67, 75, 88, 99, 120, 141, 159, 172, 184, 216, 242, 267, 305, 313, 348, 364, 396, 397], "ζ = 1/2*": [25, 35, 41, 44, 56, 58, 80, 81, 89, 106, 108, 139, 158, 170, 185, 209, 238, 269, 306, 315, 350, 364, 395, 396], "ζ = 3/4*": [31, 40, 42, 47, 61, 69, 81, 82, 89, 115, 116, 135, 156, 169, 186, 202, 231, 271, 308, 317, 350, 364, 395, 396], "ζ = 1": [33, 40, 43, 49, 64, 74, 77, 83, 88, 119, 124, 134, 154, 170, 186, 199, 228, 272, 309, 317, 351, 364, 395, 396]}, "(0, 0, ζ)": {"ζ = 0": [0, 0, 0, 44, 47, 55, 62, 76, 87, 100, 117, 145, 162, 173, 182, 211, 228, 278, 302, 312, 347, 382, 384, 396], "ζ = 1/8*": [14, 15, 29, 44, 48, 58, 61, 75, 87, 99, 116, 144, 160, 171, 183, 212, 231, 276, 302, 312, 347, 379, 386, 396], "ζ = 1/4*": [25, 27, 44, 45, 56, 60, 64, 72, 86, 97, 115, 140, 158, 168, 185, 213, 235, 271, 304, 312, 349, 375, 388, 396], "ζ = 3/8*": [30, 35, 44, 47, 51, 66, 70, 77, 85, 94, 116, 135, 158, 166, 186, 214, 240, 265, 305, 312, 350, 371, 389, 396], "ζ = 1/2": [32, 38, 43, 48, 48, 67, 70, 82, 84, 94, 117, 132, 158, 165, 186, 214, 242, 262, 306, 312, 350, 369, 390, 396]}}, "density_of_states": {"bin_width_cm-1": 25, "percent_of_modes": [1, 14, 14, 11, 6, 4, 8, 4, 4, 4, 4, 0, 8, 2, 7, 7, 1]}, "mean_frequency_cm-1": 176, "mean_frequency_by_element_cm-1": {"Ag": 78, "Ba": 76, "Au": 73, "Ge": 208, "S": 243}, "debye_temperature_of_the_mean_frequency_K": 337, "widest_gap_cm-1": 25, "branch_groups": [{"branches": 15, "range_cm-1": [0, 189], "kinetic_energy_percent": {"S": 31, "Ba": 20, "Au": 19, "Ag": 18, "Ge": 12}}, {"branches": 1, "range_cm-1": [199, 220], "kinetic_energy_percent": {"S": 87, "Ge": 10}}, {"branches": 1, "range_cm-1": [226, 244], "kinetic_energy_percent": {"S": 91}}, {"branches": 1, "range_cm-1": [260, 278], "kinetic_energy_percent": {"S": 75, "Ag": 23}}, {"branches": 2, "range_cm-1": [302, 322], "kinetic_energy_percent": {"S": 90}}, {"branches": 1, "range_cm-1": [347, 352], "kinetic_energy_percent": {"S": 95}}, {"branches": 3, "range_cm-1": [364, 414], "kinetic_energy_percent": {"S": 70, "Ge": 30}}], "zero_point_energy_meV_per_atom": 32.7, "vibrational_free_energy_meV_per_atom": {"50 K": 31, "100 K": 25, "200 K": 2, "298 K": -31, "600 K": -177, "1000 K": -428}, "vibrational_entropy_J_per_K_mol_atoms": {"50 K": 6.9, "100 K": 15.6, "200 K": 28.4, "298 K": 37.2, "600 K": 53.9, "1000 K": 66.5}, "isochoric_heat_capacity_J_per_K_mol_atoms": {"50 K": 9.5, "100 K": 15.5, "200 K": 21.1, "298 K": 23.0, "600 K": 24.4, "1000 K": 24.7}, "isochoric_specific_heat_at_298_K_J_per_g_K": 0.286, "mean_on_site_force_constant_N_per_m": {"Ag": 63, "Ba": 56, "Au": 109, "Ge": 254, "S": 132}, "rms_displacement_along_one_axis_at_298_K_Å": {"Ag": 0.165, "Ba": 0.125, "Au": 0.13, "Ge": 0.103, "S": 0.119}, "rms_displacement_along_one_axis_at_0_K_Å": {"Ag": 0.053, "Ba": 0.044, "Au": 0.041, "Ge": 0.042, "S": 0.055}, "rms_displacement_by_axis_at_298_K_Å": {"Ag": {"a": 0.2, "b": 0.152, "c": 0.144}, "Ba": {"a": 0.118, "b": 0.109, "c": 0.136}, "Au": {"a": 0.134, "b": 0.128, "c": 0.11}, "Ge": {"a": 0.097, "b": 0.111, "c": 0.094}, "S": {"a": 0.111, "b": 0.127, "c": 0.113}}}, "structure": {"cell": {"a": 9.522, "b": 8.074, "c": 6.59, "beta": 130.75}, "sites": [["Ag", "2a", 0, 0, 0], ["Ba", "2b", 0, 0.3073, 0.5], ["Au", "2a", 0, 0.6407, 0], ["Ge", "2b", 0, 0.8124, 0.5], ["S", "4c", 0.1765, 0.6514, 0.8682], ["S", "4c", 0.1816, 0.9718, 0.486]], "relaxed_in": "r²SCAN+rVV10", "starting_structure": "a calculated one from the Open Quantum Materials Database"}, "ground_state": {"method": "r²SCAN+rVV10", "program": "dft", "energy_above_hull_meV_per_atom": 10, "magnetic_order": "none"}, "notes_on_the_results": {"notes": ["For the interpolation, each force constant, apart from the dipoles' part, which is summed by Ewald's method, is shared among its pair's periodic images, with weights that fall as the seventh power of their distance, and the shares are then adjusted to meet Born and Huang's conditions of rotational invariance and zero stress. That leaves the modes at the superlattice's own wavevectors as they were calculated.", "The zone's boundary is listed only where a wave doubles the cell. The softest mode there has 45% of its kinetic energy on Au, 22% on S and 19% on Ag.", "The dispersion's lines are in the reciprocal axes of the conventional cell, and run from Γ up to the wave that doubles the primitive cell. A point with * is interpolated, which is least sure for the lowest branches, and can make a real mode imaginary, or an imaginary one real. At ζ = 0 the longitudinal modes have their shift for that direction."]}, "run_times": {"this_property": ["r²SCAN+rVV10 single point, 117 runs: from 11 s (8 atoms, 288 k-points) to 34 s (16 atoms, 144 k-points) on 16 vCPUs (AMD EPYC), summing to 46 min.", "r²SCAN DFPT permittivity and Born charges with their ground state (8 atoms, 5×5×5 k-mesh, further k-points of its own for the field's response): 31 s on 16 vCPUs (AMD EPYC).", "phonopy, phonon spectrum and thermal properties from given force constants (8 atoms): 3 s on 4 vCPUs (Intel Xeon).", "phonopy, phonon spectrum and thermal properties from given force constants (8 atoms): 17 s on 1 vCPU (Intel Xeon).", "phonopy, phonon density of states from given force constants (8 atoms): 8 s on 1 vCPU (Intel Xeon).", "phonopy, phonon dispersion from given force constants (8 atoms): 1 s on 1 vCPU (Intel Xeon).", "Together these used 12 vCPU-hours."]}}